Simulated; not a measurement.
{"formula": "(C10H10N2)(C4O4)", "space_group": "P-1", "property": "Bader charges", "method": {"name": "r²SCAN+rVV10, with Bader's analysis of the density", "program": "our DFT code", "known_error": "In our tests on over 100 crystals, our DFT code's and VASP's mean charges of an element differed by 0.01 e in the median, and by about 0.3 e at most, in perchlorates, where our DFT code's match a calculation with all the electrons."}, "notes": ["Sites are numbered by element in the order of the structure's list, and are given only where an element's atoms differ by 0.05 e or more.", "A Bader charge is not an oxidation state: in a salt it's usually smaller, and in an alloy it also counts how the atoms share the space.", "Our own script averages the atoms' charges, and gives any maximum of the density on a bond between two like atoms of a non-metal or metalloid to those atoms.", "The remaining notes are on the crystal's structure and ground state.", "In a crystal of molecules, the gap in r²SCAN+rVV10 was typically 35 to 45% narrower than by G₀W₀ in our tests."], "values": {"mean_charges_e": {"C": 0.38, "H": 0.24, "O": -1.25, "N": -1.38}, "charges_of_unlike_sites_e": {"C1": -0.18, "C2": 1.86, "C3": 0.5, "C4": 0.5, "C5": 0.0, "C6": 0.01, "C7": -0.01, "H1": 0.57, "H2": 0.19, "H3": 0.15, "H4": 0.14, "H5": 0.15}, "mean_basin_volumes_Å3": {"C": 9.5, "H": 4.3, "O": 17.0, "N": 13.1}}, "structure": {"cell": {"a": 3.7, "b": 8.577, "c": 9.749, "alpha": 113.36, "beta": 98.19, "gamma": 99.13}, "sites": [["C", "2i", 0.0225, 0.4294, 0.459], ["C", "2i", 0.0815, 0.2585, 0.3626], ["C", "2i", 0.3089, 0.7506, 0.2924], ["C", "2i", 0.3407, 0.8653, 0.1119], ["C", "2i", 0.3955, 0.5996, 0.1969], ["C", "2i", 0.428, 0.7178, 0.0117], ["C", "2i", 0.4566, 0.5806, 0.0532], ["H", "2i", 0.201, 0.9938, 0.3221], ["H", "2i", 0.2482, 0.7721, 0.4031], ["H", "2i", 0.3064, 0.9757, 0.0879], ["H", "2i", 0.4028, 0.4975, 0.2354], ["H", "2i", 0.47, 0.7125, 0.9026], ["O", "2i", 0.0697, 0.1504, 0.4218], ["O", "2i", 0.1389, 0.2323, 0.2333], ["N", "2i", 0.2845, 0.8785, 0.2483]], "relaxed_in": "r²SCAN+rVV10", "starting_structure": "a measured one from the Crystallography Open Database"}, "ground_state": {"method": "r²SCAN+rVV10", "program": "our DFT code", "energy_above_hull_meV_per_atom": 284, "magnetic_order": "none"}, "notes_on_the_results": {"notes": ["The remaining notes are on the crystal's structure and ground state.", "Its volume ends 6% smaller than in the measured structure from which it began. The calculation leaves out thermal and zero-point expansion."]}, "run_times": {"this_property": ["Our DFT code, r²SCAN+rVV10 single point with Bader charges (30 atoms, 160 k-points): 17 s on 16 vCPUs (AMD EPYC)."]}}